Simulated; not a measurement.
{"material": "amorphous SiO₂/largely crystalline HfO₂ with an oxide layer of 50% Sc and 50% Zr", "family": "dipole layers between amorphous silica and largely crystalline hafnia", "design": {"dopant": "Sc", "codopant": "Zr", "share": 50}, "added_cations_1e14_per_cm2": {"Sc": 3.63, "Zr": 3.63}, "method": "Learned potentials made this structure. NEP89 quenched the two films, and PET-MAD relaxed them, and then, with every mass set to 25 u, melted the middle of the stack at 5000 K, held it at 3200 K for 4.5 ps, cooled it to 1400 K in 9 ps and then to 100 K, and relaxed it. r²SCAN at 500 eV (PAW, Γ point, dipole correction) then relaxed it for up to 12 steps, towards 0.12 eV/Å. Atoms tagged 0 stayed where the potentials put them, and those tagged 2 moved as one body. The undoped stacks' and crystalline oxides' values were calculated beforehand in the DFT code, with the same PAW files. A threshold shift is the vacuum step of a blank, which is the same stack with a layer of HfO₂, less this stack's.", "check_against_measurements": "This method missed its check: for six elements, differences between mean shifts were 0.32 V off, where 0.25 was allowed and predicting no change gives 0.44. That supports a large change's direction, and not its size. The other quantities are unchecked. Measured with Sc alone, in other stacks: −0.05 V for a whole film of its oxide, with fixed charge taken out (Adachi et al., ECS Transactions 11(4), 157, 2007). No measured shift was compared for Zr.", "limits": "There is no silicon channel, gate metal or fixed charge, and the layer was put at the interface by hand. The potentials have no explicit long-range electrostatics. PET-MAD's energies favour large dipoles more than r²SCAN's do, so it probably exaggerates differences between layers. The slab's free faces can set its gap. The melt's height is fixed by an assumed volume for each oxide, which the added thickness mostly repeats.", "note": "This is one small glass. Its step scatters from glass to glass by 0.6 to 1.2 V, depending on the layer, so only the mean of many is a prediction. A state's shares are as the DFT code divides it among the atoms, and another division would give other shares.", "zero_of_the_shifts": "The blank only adds HfO₂ to HfO₂, which should shift nothing, yet its vacuum step lies 0.26 ± 0.05 V from that of the stack with no layer, for an unknown cause. So the zero of these shifts is unsure by about that much, and those from the blank were mostly more negative than the measured ones. This layer's mean shift is negative from the blank and positive from the stack with no layer, so the calculation doesn't show which way it moves a threshold.", "threshold_shift_of_all_cells_V": {"mean": -0.01, "standard_error": 0.059, "cells": 127, "mean_from_the_stack_with_no_layer": 0.251}, "r2SCAN": {"vacuum_step_hafnia_less_silica_eV": -0.208, "slab_gap_eV": 3.798, "highest_filled_state_shares": {"O": 0.96, "Si": 0.0, "Hf": 0.04, "Sc": 0.0, "Zr": 0.0}, "lowest_empty_state_shares": {"O": 0.33, "Si": 0.0, "Hf": 0.2, "Sc": 0.21, "Zr": 0.26}, "threshold_shift_V": -1.414, "largest_force_left_eV_per_angstrom": 0.065, "dopants": {"Sc": {"effective_coordination_number": 4.53, "oxygen_bond_angstrom": 2.047, "share_of_its_oxygens_on_Si": 0.47, "share_of_its_oxygens_on_Hf": 0.35}, "Zr": {"effective_coordination_number": 5.5, "oxygen_bond_angstrom": 2.084, "share_of_its_oxygens_on_Si": 0.1, "share_of_its_oxygens_on_Hf": 0.75}}, "Si_O_Si_bridges": 44, "oxygens_on_one_Si": 8, "O_O_bonds": 0}, "structure_from_the_learned_potentials": {"cell_angstrom": [10.5, 10.5, 29.0], "elements": "O Si O Si O O O Si Si Si Si O O O O O O O Si O O O O O O O O Si Si O O O Si Si Si Si O O O O O Si O Si Si O O Si O O O Si Si Si O O Si O O O O O O O O O O Si Si O O Si O O O O Hf O Hf O Hf O O O O O O O Hf O O O O Hf O Hf Hf Hf Hf Hf O O O O O O O O Hf Hf O O O O O O O O Hf Hf O O Hf O Hf O O Hf O Hf O Hf O O Hf O Hf O Hf Hf O Hf O O Sc O O Zr O O O O O Sc O Zr O O O Sc Zr O O O Zr Sc", "tags": "1110001101110111100011001101110100101100111100011110000000010000010000011221121111111212211212212211222212111121112221121222222221121121221211221111111111111111111111", "positions_angstrom": [[7.244, 7.689, 13.833], [7.118, 1.317, 11.868], [6.752, 1.931, 10.383], [8.991, 2.382, 6.404], [5.299, 9.043, 7.303], [9.316, 6.219, 5.318], [5.929, 1.183, 12.963], [9.733, 2.055, 11.255], [4.609, 7.704, 7.886], [4.038, 3.658, 11.143], [6.504, 5.194, 11.378], [1.986, 0.076, 10.417], [9.418, 9.768, 7.666], [0.223, 1.037, 11.989], [7.246, 5.245, 9.934], [3.402, 7.521, 12.079], [4.128, 4.835, 9.967], [3.86, 3.095, 8.192], [1.38, 1.75, 6.763], [6.755, 5.609, 5.311], [2.94, 4.016, 12.25], [4.422, 7.61, 9.479], [10.026, 8.776, 5.317], [5.055, 3.831, 6.052], [7.65, 5.211, 12.608], [9.139, 1.439, 9.863], [8.08, 2.36, 7.758], [4.663, 7.725, 11.082], [0.482, 4.872, 10.384], [0.879, 6.198, 11.295], [10.437, 7.407, 7.516], [8.423, 2.349, 12.306], [5.292, 5.45, 5.984], [2.692, 6.386, 6.335], [2.814, 1.097, 9.49], [8.342, 5.941, 8.944], [5.722, 6.566, 11.558], [9.778, 5.491, 9.524], [0.071, 2.704, 6.676], [8.96, 0.892, 5.7], [1.722, 4.277, 9.553], [1.394, 10.396, 11.904], [10.375, 3.566, 11.193], [0.096, 7.66, 11.374], [9.948, 10.167, 6.168], [8.339, 5.241, 7.503], [8.464, 3.611, 5.485], [7.651, 1.472, 9.077], [7.809, 10.375, 11.886], [0.87, 8.862, 12.118], [5.575, 3.884, 11.711], [4.161, 2.634, 6.669], [5.199, 0.071, 7.818], [8.218, 5.172, 5.884], [0.951, 0.298, 6.165], [2.693, 2.35, 5.998], [10.4, 7.28, 5.885], [2.547, 5.174, 7.428], [3.906, 0.121, 8.797], [10.322, 8.392, 9.943], [8.208, 7.57, 8.785], [5.4, 6.366, 7.351], [3.919, 6.022, 5.301], [6.625, 0.3, 8.526], [1.715, 1.569, 8.326], [3.555, 2.199, 10.522], [4.995, 1.237, 6.692], [9.597, 8.398, 8.516], [3.162, 4.442, 8.756], [3.12, 7.67, 7.229], [1.366, 6.71, 5.483], [8.281, 6.616, 13.331], [5.509, 3.0, 20.06], [1.836, 9.748, 23.695], [1.838, 6.25, 23.699], [4.322, 4.554, 17.445], [4.29, 4.52, 19.519], [1.835, 2.747, 23.695], [2.901, 5.908, 16.78], [0.376, 6.332, 19.985], [5.339, 1.143, 19.287], [1.411, 8.534, 14.671], [8.249, 2.804, 15.578], [5.232, 6.239, 19.999], [3.585, 2.746, 14.597], [4.242, 4.5, 21.686], [5.361, 9.122, 11.391], [9.491, 4.506, 21.684], [2.987, 7.998, 23.271], [4.106, 10.087, 18.137], [8.299, 6.494, 17.806], [9.495, 7.998, 21.686], [0.481, 10.074, 19.901], [2.984, 0.998, 23.268], [6.762, 1.0, 21.882], [2.189, 0.34, 18.826], [0.401, 9.748, 22.166], [5.652, 6.25, 22.17], [4.559, 8.175, 19.518], [1.326, 7.898, 19.087], [9.488, 1.004, 21.683], [1.516, 4.5, 21.881], [9.528, 9.752, 23.634], [9.526, 2.752, 23.635], [8.595, 9.412, 19.054], [9.529, 6.25, 23.641], [3.457, 1.952, 18.91], [5.67, 9.787, 20.105], [3.116, 7.924, 14.007], [7.512, 1.472, 16.918], [6.766, 4.501, 21.88], [5.82, 8.116, 17.837], [7.386, 1.342, 18.985], [3.084, 6.996, 18.574], [4.238, 0.999, 21.685], [7.089, 6.249, 23.698], [4.279, 9.751, 23.643], [2.74, 9.109, 19.871], [0.33, 9.546, 15.882], [8.233, 1.0, 23.267], [10.364, 0.746, 15.15], [4.279, 6.247, 23.639], [8.238, 7.999, 23.269], [1.521, 7.999, 21.879], [2.984, 4.497, 23.269], [7.085, 2.752, 23.696], [6.769, 7.998, 21.881], [5.648, 2.751, 22.169], [7.087, 9.748, 23.696], [9.286, 0.748, 19.569], [0.979, 6.651, 17.248], [5.649, 9.748, 22.17], [0.119, 2.525, 19.968], [9.32, 8.272, 16.227], [0.399, 2.75, 22.166], [3.974, 0.614, 15.81], [8.236, 4.5, 23.269], [1.513, 0.999, 21.879], [0.402, 4.395, 19.336], [0.401, 6.251, 22.17], [0.221, 3.504, 14.322], [7.799, 8.438, 17.64], [4.244, 8.005, 21.688], [4.275, 2.749, 23.638], [8.805, 3.679, 13.931], [1.35, 9.357, 17.597], [6.959, 10.074, 16.419], [3.536, 2.491, 16.74], [2.657, 5.962, 14.596], [9.48, 1.27, 17.606], [3.828, 7.642, 15.993], [10.098, 4.256, 17.501], [4.748, 9.284, 14.206], [4.101, 0.886, 13.848], [2.095, 4.018, 16.226], [9.67, 6.067, 16.563], [2.305, 4.452, 19.143], [9.036, 5.773, 14.551], [9.258, 7.285, 12.221], [0.105, 2.383, 16.239], [4.891, 9.378, 16.371], [1.736, 1.498, 17.134], [2.519, 0.12, 13.019], [5.599, 1.98, 17.325], [2.174, 4.073, 14.089], [6.483, 9.331, 12.924]]}, "structure_after_r2SCAN": {"cell_angstrom": [10.5, 10.5, 29.0], "elements": "O Si O Si O O O Si Si Si Si O O O O O O O Si O O O O O O O O Si Si O O O Si Si Si Si O O O O O Si O Si Si O O Si O O O Si Si Si O O Si O O O O O O O O O O Si Si O O Si O O O O Hf O Hf O Hf O O O O O O O Hf O O O O Hf O Hf Hf Hf Hf Hf O O O O O O O O Hf Hf O O O O O O O O Hf Hf O O Hf O Hf O O Hf O Hf O Hf O O Hf O Hf O Hf Hf O Hf O O Sc O O Zr O O O O O Sc O Zr O O O Sc Zr O O O Zr Sc", "tags": "1110001101110111100011001101110100101100111100011110000000010000010000011221121111111212211212212211222212111121112221121222222221121121221211221111111111111111111111", "positions_angstrom": [[7.191, 7.848, 13.752], [7.114, 1.5, 11.857], [6.748, 2.024, 10.334], [8.991, 2.382, 6.404], [5.299, 9.043, 7.303], [9.316, 6.219, 5.318], [5.901, 1.412, 12.912], [9.732, 2.109, 11.253], [4.609, 7.704, 7.886], [4.058, 3.723, 11.126], [6.488, 5.277, 11.374], [2.002, 0.137, 10.438], [9.418, 9.768, 7.666], [0.215, 1.086, 11.999], [7.233, 5.286, 9.933], [3.424, 7.791, 12.052], [4.164, 4.861, 9.917], [3.86, 3.095, 8.192], [1.38, 1.75, 6.763], [6.755, 5.609, 5.311], [2.941, 4.15, 12.176], [4.425, 7.65, 9.472], [10.026, 8.776, 5.317], [5.055, 3.831, 6.052], [7.642, 5.36, 12.584], [9.138, 1.47, 9.866], [8.08, 2.36, 7.758], [4.694, 7.84, 11.067], [0.495, 4.913, 10.387], [0.875, 6.248, 11.296], [10.437, 7.407, 7.516], [8.426, 2.514, 12.258], [5.292, 5.45, 5.984], [2.692, 6.386, 6.335], [2.834, 1.128, 9.49], [8.342, 5.941, 8.944], [5.642, 6.599, 11.55], [9.784, 5.51, 9.52], [0.071, 2.704, 6.676], [8.96, 0.892, 5.7], [1.73, 4.312, 9.554], [1.396, 10.46, 11.915], [10.405, 3.605, 11.185], [0.11, 7.723, 11.357], [9.948, 10.167, 6.168], [8.339, 5.241, 7.503], [8.464, 3.611, 5.485], [7.65, 1.484, 9.076], [7.827, 10.572, 11.935], [0.896, 8.913, 12.109], [5.591, 3.948, 11.704], [4.161, 2.634, 6.669], [5.199, 0.071, 7.818], [8.218, 5.172, 5.884], [0.951, 0.298, 6.165], [2.693, 2.35, 5.998], [10.4, 7.28, 5.885], [2.547, 5.174, 7.428], [3.906, 0.121, 8.797], [10.355, 8.435, 9.918], [8.208, 7.57, 8.785], [5.4, 6.366, 7.351], [3.919, 6.022, 5.301], [6.625, 0.3, 8.526], [1.715, 1.569, 8.326], [3.57, 2.243, 10.529], [4.995, 1.237, 6.692], [9.597, 8.398, 8.516], [3.162, 4.442, 8.756], [3.12, 7.67, 7.229], [1.366, 6.71, 5.483], [8.255, 6.786, 13.286], [5.578, 3.43, 19.955], [1.889, 10.179, 23.592], [1.89, 6.682, 23.596], [4.359, 4.993, 17.35], [4.341, 4.934, 19.423], [1.887, 3.179, 23.592], [2.884, 6.329, 16.734], [0.433, 6.753, 19.903], [5.375, 1.559, 19.216], [1.339, 8.848, 14.684], [8.29, 3.128, 15.482], [5.26, 6.66, 19.895], [3.611, 3.1, 14.531], [4.294, 4.932, 21.582], [5.511, 9.185, 11.303], [9.543, 4.937, 21.581], [3.04, 8.43, 23.168], [4.129, 10.527, 18.07], [8.306, 6.863, 17.761], [9.547, 8.429, 21.583], [0.504, 10.483, 19.829], [3.036, 1.43, 23.165], [6.815, 1.432, 21.779], [2.217, 0.793, 18.776], [0.454, 10.18, 22.063], [5.704, 6.681, 22.067], [4.564, 8.598, 19.444], [1.333, 8.361, 19.044], [9.54, 1.436, 21.58], [1.569, 4.932, 21.778], [9.58, 10.184, 23.531], [9.578, 3.184, 23.532], [8.684, 9.817, 18.896], [9.582, 6.681, 23.538], [3.5, 2.397, 18.851], [5.718, 10.197, 20.001], [3.064, 8.362, 13.946], [7.541, 1.837, 16.846], [6.819, 4.933, 21.776], [5.819, 8.512, 17.754], [7.419, 1.724, 18.906], [3.082, 7.456, 18.502], [4.29, 1.431, 21.582], [7.141, 6.681, 23.595], [4.331, 10.182, 23.54], [2.77, 9.571, 19.81], [0.282, 9.897, 15.86], [8.286, 1.432, 23.164], [10.431, 1.11, 15.092], [4.331, 6.679, 23.536], [8.29, 8.43, 23.166], [1.574, 8.431, 21.776], [3.036, 4.929, 23.166], [7.138, 3.183, 23.593], [6.821, 8.43, 21.778], [5.7, 3.182, 22.066], [7.14, 10.18, 23.593], [9.321, 1.169, 19.48], [0.957, 7.068, 17.184], [5.702, 10.18, 22.067], [0.206, 2.928, 19.857], [9.257, 8.615, 16.118], [0.451, 3.182, 22.063], [3.991, 0.994, 15.731], [8.288, 4.932, 23.166], [1.565, 1.431, 21.776], [0.447, 4.821, 19.252], [0.453, 6.682, 22.066], [0.296, 3.834, 14.245], [7.802, 8.799, 17.571], [4.296, 8.437, 21.585], [4.328, 3.181, 23.535], [8.881, 3.925, 13.844], [1.354, 9.799, 17.54], [6.981, 10.451, 16.34], [3.592, 2.915, 16.666], [2.675, 6.362, 14.516], [9.519, 1.691, 17.531], [3.768, 8.082, 15.932], [10.138, 4.639, 17.422], [4.77, 9.635, 14.15], [4.071, 1.204, 13.792], [2.131, 4.421, 16.143], [9.662, 6.434, 16.504], [2.342, 4.916, 18.98], [9.044, 6.014, 14.504], [9.241, 7.406, 12.159], [0.173, 2.767, 16.18], [4.893, 9.766, 16.32], [1.806, 1.931, 17.07], [2.539, 0.142, 13.034], [5.636, 2.381, 17.235], [2.221, 4.472, 14.031], [6.473, 9.527, 12.923]]}, "run_times": ["melt and quench of 2 cells with the learned potential PET-MAD, 64 runs (166 atoms): 2,042 to 5,586 s each on 4 vCPUs (AMD EPYC, Intel Xeon).", "r²SCAN relaxation, 128 runs (166 atoms): 121 to 901 s each on 16 vCPUs (AMD EPYC, Intel Xeon).", "HSE06 single point, 4 runs (166 atoms): 577 to 1,641 s each on 16 vCPUs (AMD EPYC, Intel Xeon)."]}